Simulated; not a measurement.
{"formula": "MgTe", "space_group": "P6_3mc", "property": "Bader charges", "method": {"name": "r²SCAN+rVV10, with Bader's analysis of the density", "program": "our DFT code", "known_error": "In our tests on over 100 crystals, our DFT code's and VASP's mean charges of an element differed by 0.01 e in the median, and by about 0.3 e at most, in perchlorates, where our DFT code's match a calculation with all the electrons."}, "notes": ["A Bader charge is not an oxidation state: in a salt it's usually smaller, and in an alloy it also counts how the atoms share the space.", "Our own script averages the atoms' charges, and gives any maximum of the density on a bond between two like atoms of a non-metal or metalloid to those atoms.", "The values leave out spin–orbit coupling.", "The remaining notes are on the crystal's structure and ground state.", "The gap in r²SCAN+rVV10 is typically 20 to 30% too narrow, by our tests.", "With spin–orbit coupling a gap in r²SCAN+rVV10 is usually too narrow, so it needn't be nearer the real one than the gap without."], "structure": {"cell": {"a": 4.559, "c": 7.426}, "sites": [["Mg", "2b", "1/3", "2/3", 0], ["Te", "2b", "1/3", "2/3", 0.3762]], "relaxed_in": "r²SCAN+rVV10", "starting_structure": "a measured one from the Crystallography Open Database"}, "values": {"mean_charges_e": {"Mg": 1.61, "Te": -1.61}, "mean_basin_volumes_Å3": {"Mg": 7.6, "Te": 59.2}}, "ground_state": {"method": "r²SCAN+rVV10", "program": "our DFT code", "energy_above_hull_meV_per_atom": 0, "magnetic_order": "none"}, "run_times": {"this_property": ["Our DFT code, r²SCAN+rVV10 single point with Bader charges (4 atoms, 320 k-points): 8 s on 4 vCPUs (Intel Xeon)."]}}